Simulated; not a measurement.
{"property": "XPS core-level shifts at a defect", "host": "β-Ga₂O₃", "formula": "Ga2O3", "space_group": "C2/m", "defect": "Ti on a site of Ga next to an interstitial O", "symbol": "Ti_Ga–O_i(+1)", "charge": 1, "series": ["Core-level shifts of Ti in β-Ga₂O₃", "Core-level shifts of the host's atoms around a guest on a site of Ga next to an interstitial O in β-Ga₂O₃"], "method": "Every value is calculated by DFT, and not measured, in the plane-wave PAW program VASP 6.6.1. The cell has 170 sites, on a lattice from r²SCAN in our DFT code, with one mean-value k-point, a cutoff of 410 eV, a finer grid for the density than usual and the PAW files Ga_d_GW, O and Ti_sv. The start is the lowest state of this charge in an earlier search of many sites, shapes and spins, in r²SCAN and HSE06. Its relaxation is in the meta-GGA r²SCAN, as a closed shell. That state's bonds, charges and core levels are used to choose at most three atoms, within 5.5 Å of the defect. On that structure, r²SCAN, the screened hybrid HSE06 and the GGA PBEsol give each one's binding energy as the difference of two total energies (ΔSCF), without and with a whole core hole. Its electron leaves the cell, the valence electrons relax, and the atoms and the other core electrons are held. The hole has no spin, and there is no spin–orbit coupling. Such an energy holds a constant of the PAW file, so only its shift is given, from a reference in the same supercell. Our own code aligns each cell with the perfect one by its far atoms' core levels, and takes out the potential of a charged defect's images, as Kumagai and Oba's point charges (Phys. Rev. B 89, 195205) in the crystal's calculated static permittivity. Bader charges are from critic2, with the smooth valence density summed in the whole density's basins, so they can differ from all-electron ones. The warm-ups start from neutral atoms' density, which in a charged cell draws a harmless warning from VASP's mixer (BRMIX).", "definitions": "A positive shift is to a higher binding energy. It's that between two peaks of one sample, with one Fermi level, in the limit of few defects. A defect that moves the Fermi level also moves all the peaks together, which isn't counted. A charged defect's own potential is counted, with no screening by free carriers or by a nearby defect of the other sign. The initial-state part is from the Kohn–Sham core level in the ground state, and the screening part is the rest, which is negative where the electrons screen the hole better than at the reference. The final state is the one that an SCF with a closed shell reached, and there are no satellites, widths or intensities. Few atoms lie beside a dilute defect, so a shift doesn't show that its peak could be seen. A small v is a vacancy.", "lab_check": "This method missed its lab check, whose mark was a mean miss of 25%. On 36 shifts of a host's atom with one or two known bonds changed, r²SCAN's mean miss was 0.63 eV, or 56% of the measured shifts' mean size (59% in HSE06 and 52% in PBEsol). Of the 34 that were measured at 0.3 eV or more, it gave 33 the right sign and 1 almost no shift, but it gave the smaller shift of Si–H in silicon the wrong sign. All are lines of O, C, Si, Ge or As, so no metal's line was checked, and none was measured at a lone defect in a bulk crystal. They are of the same bond at a surface, at an interface or in a film, where its strain, screening and charge differ. Our shift was too large in 13 of the 14 where our defect was charged (mostly O–H), and too small in 15 of the 22 where it was neutral. On 6 shifts between two forms of a guest, mostly in heavily doped or implanted samples, r²SCAN's mean miss was 2.55 eV (89%), with every sign right. Most of that miss is from two shifts in SiO₂ between forms of opposite charge, which it made about 2.5 times too large.", "known_error": "In our tests in r²SCAN, a cell about twice as large moved 35 shifts at 16 charged defects by a mean 0.02 eV (1.5% of their mean size) and at most 0.08, and 12 shifts at 6 neutral ones by a mean 0.04 eV (6%) and at most 0.15, at a deep defect in silicon. A cutoff of 600 eV with harder PAW files for the light elements moved 20 shifts by a mean 0.01 eV (0.7%). Like atoms' core levels in the perfect cells differ by up to 0.04 eV, and mostly by under 0.01, so a shift of under 0.1 eV means little. Searching 61 defects again, with three times the random moves, found a lower state at 7 of their 183 stable charges (4%).", "lines": [{"line": "Ti 2p", "atom": "Ti2", "which": "the defect's own Ti", "neighbours_in_r²SCAN": "7 O at 1.90 to 2.14 Å", "Bader_charge_in_r²SCAN_e": 2.32, "against": "the line of Ti_Ga(+1) in the same crystal", "note": "With the hole the lowest empty level lies only 0.15 eV in r²SCAN and 0.10 eV in PBEsol above the highest filled one, at this k-point. So some charge may have fallen towards that hole, or another final state may lie close by, and this shift is less sure. With the hole in the reference the lowest empty level lies only 0.13 eV in PBEsol above the highest filled one, at this k-point. So some charge may have fallen towards that hole, or another final state may lie close by, and this shift is less sure.", "shift_eV": {"r²SCAN": -0.08, "PBEsol": -0.1}, "no_value": {"HSE06": "A run crashed, or passed its limit of time or memory."}, "agreement_between_methods": "The two methods agree that it's within 0.1 eV of zero. They span 0.02 eV.", "parts_in_r²SCAN_eV": {"initial_state": 0.06, "screening": -0.14}, "alignment_and_images_included_in_r²SCAN_eV": 0.04, "reference_sites_in_r²SCAN": [{"neighbours": "6 O at 1.88 to 2.10 Å", "Bader_charge_e": 2.35}]}, {"line": "O 1s", "atom": "O1", "which": "part of the defect itself, on no site of O's own or sharing one", "neighbours_in_r²SCAN": "1 O at 1.50 Å, 1 Ti at 2.00 Å and 1 Ga at 2.08 Å", "Bader_charge_in_r²SCAN_e": -0.62, "against": "the mean line of O's sites in the perfect crystal", "note": "With the hole the far atoms feel only part of the charge that they do of a hole in the perfect crystal (70% in PBEsol). So some charge may have fallen towards that hole, or another final state may lie close by, and this shift is less sure.", "shift_eV": {"r²SCAN": 2.06, "HSE06": 2.36, "PBEsol": 1.93}, "agreement_between_methods": "The three methods agree on the sign. They span 0.43 eV, or 20% of their mean size.", "parts_in_r²SCAN_eV": {"initial_state": 2.52, "screening": -0.46}, "alignment_and_images_included_in_r²SCAN_eV": 0.37, "reference_sites_in_r²SCAN": [{"share": 0.33, "neighbours": "4 Ga at 1.87 to 2.08 Å", "Bader_charge_e": -1.31, "shift_from_the_mean_eV": 0.1}, {"share": 0.33, "neighbours": "3 Ga at 1.84 to 1.94 Å", "Bader_charge_e": -1.3, "shift_from_the_mean_eV": 0.12}, {"share": 0.33, "neighbours": "3 Ga at 1.84 to 1.94 Å", "Bader_charge_e": -1.3, "shift_from_the_mean_eV": -0.22}]}, {"line": "Ga 2p", "atom": "Ga8", "which": "the Ga whose bonds the defect changes most, or one of several such, which is on or near a site of its own, 2.1 Å from the nearest part of the defect", "neighbours_in_r²SCAN": "5 O at 1.81 to 2.08 Å", "Bader_charge_in_r²SCAN_e": 1.95, "against": "the line of Ga on the same kind of site in the perfect crystal", "shift_eV": {"r²SCAN": 0.83, "HSE06": 0.86, "PBEsol": 0.76}, "shift_from_the_mean_line_of_all_its_sites_eV": {"r²SCAN": 0.87, "HSE06": 0.9, "PBEsol": 0.82}, "agreement_between_methods": "The three methods agree on the sign. They span 0.10 eV, or 12% of their mean size.", "parts_in_r²SCAN_eV": {"initial_state": 0.81, "screening": 0.02}, "alignment_and_images_included_in_r²SCAN_eV": 0.36, "reference_sites_in_r²SCAN": [{"is_this_atom's": true, "share": 0.5, "neighbours": "4 O at 1.84 to 1.87 Å", "Bader_charge_e": 1.91, "shift_from_the_mean_eV": 0.04}, {"share": 0.5, "neighbours": "6 O at 1.94 to 2.08 Å", "Bader_charge_e": 2.0, "shift_from_the_mean_eV": -0.04}]}], "structure_in_r²SCAN": {"shape": "One Ti lies on a 6-fold site of Ga, with 7 O at 1.90 to 2.14 Å. One O lies 0.97 Å from a 3-fold site of O, with 1 O at 1.50 Å, 1 Ti at 2.00 Å and 1 Ga at 2.08 Å. Those two atoms are 2.00 Å apart. The site of Ga that holds Ti is of kind 2 of 2, which has 6 O at 1.94 to 2.07 Å in the perfect crystal. The site of O that holds O and O is of kind 3 of 3, which has 3 Ga at 1.84 to 1.94 Å in the perfect crystal.", "largest_force_eV_per_Å": 0.03, "nearest_and_most_shifted_atoms": {"columns": "atom, x, y and z (Å from the defect's middle), Bader charge (e), and initial-state shift (eV; Ga 2p, O 1s and Ti 2p) from its own site in the perfect crystal, or for one of the defect's own atoms from its reference", "rows": ["O1 0.492 0.470 -0.734 -0.62 +2.52", "Ti2 -0.491 -0.470 0.734 +2.32 +0.06", "O3 -0.704 1.270 -0.304 -0.74 +2.89", "O4 -0.221 -2.022 -0.335 -1.23 +0.86", "O5 -2.423 -0.482 0.505 -1.25 +0.69", "O6 1.387 -0.482 1.505 -1.29 +0.45", "O7 -0.679 -1.929 2.193 -1.29 +0.47", "Ga8 -0.688 1.060 -2.347 +1.95 +0.81", "O9 -0.672 1.050 2.235 -1.30 +0.42", "O10 2.386 -0.490 -1.594 -1.26 +0.24", "Ga11 2.766 -0.456 0.206 +1.92 +0.36", "O12 0.743 1.068 -3.487 -1.30 +0.42", "O13 2.228 2.577 -1.582 -1.29 +0.28", "O14 -1.641 -0.481 -2.392 -1.29 +0.52", "Ga15 2.627 1.063 -2.746 +2.00 +0.30", "Ga16 -0.578 2.747 0.977 +1.99 +0.51", "Ga17 -0.616 -1.993 -2.161 +1.92 +0.53"]}, "references": {"Ti_Ga(+1)": "One Ti lies on a 6-fold site of Ga, with 6 O at 1.88 to 2.10 Å. The site of Ga that holds Ti is of kind 2 of 2, which has 6 O at 1.94 to 2.08 Å in the perfect crystal."}, "primitive_cell_Å": ["0.0000 3.0398 0.0000", "-1.3888 0.0000 5.6410", "6.1283 -1.5199 0.0022"], "supercell_matrix": [[-2, -2, -1], [-4, 1, 0], [1, -1, -2]], "nearest_image_Å": 12.6}, "run_times": ["r²SCAN relaxation in VASP, with core levels and a triplet's single point, 2 runs (170 to 171 atoms): 1,975 to 2,936 s each on 16 vCPUs (AMD EPYC).", "r²SCAN relaxation of the perfect cell in VASP, with core levels (170 atoms): 1,010 s on 16 vCPUs (AMD EPYC).", "r²SCAN single point in VASP, and its Bader charges in critic2, 3 runs (170 to 171 atoms): 614 to 846 s each on 16 vCPUs (AMD EPYC, Intel Xeon).", "r²SCAN single points without a core hole and with each, in VASP, from a semilocal warm-up, 4 runs (170 to 171 atoms): 1,488 to 3,309 s each on 16 vCPUs (AMD EPYC, Intel Xeon).", "HSE06 single point without a core hole, in VASP, from a semilocal warm-up, 3 runs (170 to 171 atoms): 2,246 to 2,731 s each on 16 vCPUs (AMD EPYC, Intel Xeon).", "HSE06 single point with a core hole, in VASP, from a semilocal warm-up, 8 runs (170 to 171 atoms): 2,048 to 24,050 s each on 16 vCPUs (AMD EPYC, Intel Xeon).", "HSE06 single point in VASP, with no result as it passed its time limit: 25,204 s on 16 vCPUs (Intel Xeon).", "PBEsol single points without a core hole and with each, in VASP, from a semilocal warm-up, 4 runs (170 to 171 atoms): 679 to 1,770 s each on 16 vCPUs (AMD EPYC).", "PBEsol single point without a core hole, in VASP, from a semilocal warm-up (170 atoms): 371 s on 16 vCPUs (AMD EPYC)."]}